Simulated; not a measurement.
{"formula": "BaCa2MnSe4", "space_group": "Cmcm", "property": "refractive index and optical absorption", "method": {"name": "r²SCAN+rVV10 by independent particles, moved to HSE06's gap, without excitons, local fields, phonons or spin–orbit coupling", "program": "dft", "known_error": "We have no test on magnets, and in our tests on 54 other crystals with direct gaps over 1.2 eV, it missed the refractive index measured below the gap by 3% on average."}, "notes": ["In a magnet one shift for all transitions is crude, and those within an ion's own shell, which colour many such crystals, are missing.", "The onsets share the error of HSE06's gap. In our tests on eight chalcogenides of divalent manganese, HSE06 missed the measured gap by 0.3 eV on average, and was about 1 eV too narrow in the one oxide.", "The remaining notes are on the crystal's structure and ground state.", "Without a U, the gap in r²SCAN+rVV10 of a compound with moments on an open d shell can be several times too narrow.", "r²SCAN+rVV10 can choose the wrong magnetic order, or give one to a crystal that really has none."], "structure": {"cell": {"a": 4.242, "b": 14.259, "c": 14.486}, "sites": [["Ba", "4c", 0, 0.1165, 0.25], ["Ca", "8f", 0, 0.3713, 0.0515], ["Mn", "4c", 0, 0.8446, 0.25], ["Se", "4a", 0, 0, 0], ["Se", "4c", 0, 0.4402, 0.25], ["Se", "8f", 0, 0.2643, 0.6176]], "relaxed_in": "r²SCAN+rVV10", "starting_structure": "a calculated one from the Alexandria database"}, "values": {"refractive_index_at_long_wavelengths": 2.29, "electronic_permittivity": 5.26, "refractive_index_at_589_nm": 2.42, "refractive_index_at_589_nm_by_polarisation": {"along a": 2.44, "along b": 2.42, "along c": 2.41}, "birefringence_at_long_wavelengths": 0.025, "birefringence_at_589_nm": 0.025, "abbe_number": null, "onset_of_direct_absorption_at_1_per_μm_eV": 3.21, "onset_above_band_gap_eV": 0.67, "onset_of_direct_absorption_at_10_per_μm_eV": 3.61, "direct_absorption_at_589_nm_per_μm": 0, "efficiency_of_an_ideal_solar_cell_0.5_μm_thick_by_direct_absorption_percent": 2.6}, "ground_state": {"method": "r²SCAN+rVV10", "program": "dft", "energy_above_hull_meV_per_atom": 34, "magnetic_order": "antiferromagnetic"}, "notes_on_the_results": {"notes": ["Every transition is moved up by 0.75 eV, which makes the least direct gap 2.72 eV, as in HSE06. The band gap in HSE06 is 2.54 eV, and without phonons nothing is absorbed between the two.", "The transition across r²SCAN+rVV10's least direct gap is forbidden or nearly so: its Kane energy 2|p|²/m is under 0.01 eV. The first transition at that point whose mean Kane energy is 1 eV or more lies 1.38 eV higher.", "Direct absorption that is under 1 per μm, but can still matter in a thick piece, begins at the least direct gap of 2.72 eV.", "Some polarisation reaches 1 per μm at 3.13 eV, and at 3.25 eV all of them do, a spread of 0.12 eV. By axis, it is first reached at 3.22 eV along a, 3.24 eV along b and 3.13 eV along c.", "Up to 10 eV, the mean ε₂, smoothed, has a peak of 7.5 at 5.6 eV.", "The mean index rises by 0.1126 from 656 to 486 nm, for an Abbe number of 12.6, which doesn't count, since the crystal absorbs at or near those wavelengths.", "Sunlight (AM1.5G) offers 5.7 mA/cm² above the band gap of 2.54 eV, of which a film 500 nm thick on a mirror, with no reflection at its front, absorbs 1.3 by direct transitions. With only the radiative loss of a perfect absorber with that gap, a film's efficiency would be 2.6%."]}, "run_times": {"this_property": ["HSE06 single point with band energies (32 atoms, 8 k-points, bands at 5 k-points, spin-polarised): 2.5 min on 32 vCPUs (AMD EPYC).", "r²SCAN+rVV10 single point with independent-particle optics, 2 runs (32 atoms, 48 k-points, spin-polarised): 2.8 min (1 k-point for the optics, 138 empty bands) and 1.7 h (236 empty bands) on 16 vCPUs (AMD EPYC).", "Together these used 29 vCPU-hours."]}}